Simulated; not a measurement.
{"formula": "NH6AsO4", "space_group": "I-42d", "property": "the elastic constants, and the bulk, shear and Young's moduli", "method": {"name": "small strains, starting from the crystal as relaxed in vdW-DF2", "program": "VASP 6.6.1", "run_in": "vdW-DF2", "as_run": ["VASP strained the relaxed crystal, in vdW-DF2."], "in_general": "The cell is strained slightly along each independent direction, its atoms are relaxed, and the elastic constants are read from the stresses, in the ground state's own method and magnetic order. The moduli are Hill's means for a dense polycrystal at 0 K. They say how a perfect crystal gives at first, and nothing of when it yields or breaks. Our DFT code, VASP or ABINIT gives the forces and stresses, and our own scripts fit the constants to them. Outside our DFT code they also relax the atoms, and they correct VASP's stress for its cutoff.", "caveats": ["In the real crystal, the H of each of the shortest hydrogen bonds lies in one of two places at random. Here it lies midway between them."]}, "notes": ["VASP strained the relaxed crystal, in vdW-DF2."], "caution": "Some of these results are doubtful; see the notes after them.", "values": {"bulk_modulus_in_GPa": null, "shear_modulus_in_GPa": null, "Young's_modulus_in_GPa": null}, "structure": {"cell": {"a": 7.774, "c": 7.895}, "sites": [["N", "4a", 0, 0, 0], ["H", "8d", 0.345, 0.25, 0.125], ["H", "16e", 0.0184, 0.6081, 0.3241], ["As", "4b", 0, 0, 0.5], ["O", "16e", 0.0926, 0.6607, 0.8746]], "relaxed_in": "vdW-DF2", "starting_structure": "a calculated one from the Materials Project"}, "notes_on_the_results": {"notes": ["Stiffness: a strain of about 1% moves atoms by up to 0.33 Å, and that cell ends about 20 meV per atom below the relaxed crystal. So the crystal is unstable, or only a small barrier keeps it from a lower structure, and there are no reliable elastic constants. Atoms of the site H1 move furthest, one of them roughly along b, under the strain ε₃ = +1%, ε₆ = −1.5% (x along a and y in the plane of a and b).", "A linear fit to the stresses all the same gives, in GPa, C₁₁ = 72.0, C₁₂ = 20.5, C₁₃ = 21.7, C₃₃ = 26.8, C₄₄ = 9.4, C₆₆ = −8.8 (atoms relaxed under strains of about 1%, x along a and y in the plane of a and b). By those the crystal would be mechanically unstable. These numbers may be far off, and don't count as results.", "That fit includes the lower structure's stress, so its numbers aren't this crystal's."]}, "run_times": {"this_calculation": ["The learned potential PET-OMat, finite-difference Hessian to precondition DFT's relaxation, 4 runs (24 atoms): 12 to 21 s each on 4 vCPUs (Intel Xeon), summing to 61 s.", "VASP, vdW-DF2 relaxation in a fixed cell for the elastic constants, 4 runs (24 atoms, 72 k-points): from 6.1 min (12 steps) to 17 min (21 steps) on 32 vCPUs, summing to 49 min.", "Together these used 26 vCPU-hours."]}}